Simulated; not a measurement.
{"formula": "Sr2Ag4ZnIn3", "space_group": "P-4m2", "property": "electric field gradients and quadrupole couplings", "method": {"name": "r²SCAN", "program": "dft", "known_error": "In our tests on 74 crystals, 83 quadrupole couplings of various elements lay typically 10% from the measured ones, and within 25% four times in five, though small ones can be far off."}, "notes": ["Spin–orbit coupling is left out, which can move the gradients at and beside In. In our tests it moved some heavy elements' by next to nothing, and Bi's in Bi₂Se₃ by over half."], "caution": "Some of these results are doubtful; see the notes after them.", "structure": {"cell": {"a": 4.653, "c": 11.375}, "sites": [["Sr", "2g", 0, 0.5, 0.2528], ["Ag", "1a", 0, 0, 0], ["Ag", "1b", 0.5, 0.5, 0], ["Ag", "2g", 0, 0.5, 0.6262], ["Zn", "1c", 0.5, 0.5, 0.5], ["In", "1d", 0, 0, 0.5], ["In", "2g", 0, 0.5, 0.8668]], "relaxed_in": "r²SCAN", "starting_structure": "a calculated one from the Alexandria database"}, "values": {"sites": null}, "ground_state": {"method": "r²SCAN", "program": "dft", "energy_above_hull_meV_per_atom": 68, "magnetic_order": "none"}, "notes_on_the_results": {"notes": ["The gradients are for atoms at rest. Vzz is the tensor's principal value of largest size, in 10²¹ V/m², and η its asymmetry. C_Q is the size of eQVzz/h, for ¹¹⁵In, which has spin 9/2 and Q = +772 mb (Stone, IAEA, INDC(NDS)-0833, 2021). A site's number counts its element's sites in the structure's order. None is given as a value, since a gradient at In didn't settle.", "At In1, Vzz = −4.61 along c and η = 0, so ¹¹⁵In has C_Q = 86.0 MHz and its highest NQR line at 14.3 MHz. A coarser mesh of k-points changes it by 6%.", "The gradient at In2 didn't settle, since its Vzz of about +0.28 changes by 0.24 on a coarser mesh of k-points.", "By Löwdin's projections, In1's p orbital along the axis of Vzz holds 0.91 electrons, and the two across it 0.92 each on average. These counts move charge from anions to cations, so they compare only between sites with like neighbours, and to about 0.03 electron. In our tests an imbalance of under 0.2 electron followed the gradient poorly.", "Vzz at other sites: Sr +1.25, Ag1 −0.33, Ag2 −0.20, Ag3 +3.36, Zn +1.77. Vzz at Ag1 and Ag2 is unsure, since it changes much with the k-points.", "At another element's site that isn't called unsure, a coarser mesh of k-points may change the gradient by up to a quarter, or by 0.04 × 10²¹ V/m² where it is small."]}, "run_times": {"this_property": ["r²SCAN single point with electric field gradients, 2 runs (10 atoms): 16 s (768 k-points) and 39 s (1,620 k-points) on 16 vCPUs (AMD EPYC).", "r²SCAN single point (10 atoms, 384 k-points): 53 s on 4 vCPUs (Intel Xeon).", "Together these used 18 vCPU-minutes."]}}